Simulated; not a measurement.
{"formula": "PbTi2O6", "space_group": "C2/m", "property": "band gap", "method": {"name": "HSE06, without phonons or spin–orbit coupling, but for the values that name the coupling", "program": "dft", "known_error": "In our tests on 25 oxides of early transition metals to which it gave 2 to 4 eV, HSE06 missed the measured gap, mostly an edge of absorption, by 0.4 eV on average, and was usually too wide."}, "notes": ["The change that spin–orbit coupling makes to the gap is from HSE06 made self-consistent with it.", "Coordinates of k are in the reciprocal axes of the conventional cell."], "structure": {"cell": {"a": 9.826, "b": 3.658, "c": 6.711, "beta": 115.83}, "sites": [["Pb", "2a", 0, 0, 0], ["Ti", "4i", 0.177, 0, 0.6155], ["O", "4i", 0.0156, 0, 0.6932], ["O", "4i", 0.2899, 0, 0.4145], ["O", "4i", 0.3484, 0, 0.8945]], "relaxed_in": "r²SCAN", "starting_structure": "a calculated one, made by putting other elements into a structure from the Materials Project or the Crystallography Open Database and relaxing it with the learned potential PET-OMat"}, "values": {"band_gap_eV": 2.23, "gap_type": "indirect", "valence_top_at": "zone-boundary point k = (0.5, 0.5, −0.5)", "conduction_bottom_at": "zone-boundary point k = (1, 0, 0)", "least_direct_gap_eV": 2.53, "least_direct_gap_at": "zone-boundary point k = (1, 0, 0)", "band_gap_with_spin_orbit_eV": 2.24, "least_direct_gap_with_spin_orbit_eV": 2.54}, "ground_state": {"method": "r²SCAN", "program": "dft", "energy_above_hull_meV_per_atom": 17, "band_gap_eV": 1.4, "band_gap_with_spin_orbit_eV": 1.42, "magnetic_order": "none"}, "run_times": {"this_property": ["HSE06 single point with band energies, 2 runs (9 atoms): 15 s (36 k-points, bands at 2 k-points) and 39 s (144 k-points, bands at 1 k-point) on 16 vCPUs (AMD EPYC).", "HSE06+SOC single point with band energies (9 atoms, 36 k-points, bands at 2 k-points): 41 s on 16 vCPUs (AMD EPYC).", "Together these used 25 vCPU-minutes."]}}